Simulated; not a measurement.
{"formula": "C6H8O5", "space_group": "P2/c", "property": "refractive index and optical absorption", "method": {"name": "r²SCAN+rVV10 by independent particles, moved to HSE06's gap, without excitons, local fields, phonons or spin–orbit coupling", "program": "dft", "known_error": "In our tests on three crystals of molecules or rare-gas atoms the refractive index was 6 to 9% too high, partly because their relaxed cells are denser than the measured ones."}, "notes": ["Local fields, which are strong in a molecule or a molecular ion, would lower the index most along its bonds, and can halve the birefringence, though they hardly changed a carbonate's.", "The onsets rest on HSE06's gap, which is too narrow in such crystals, and leave out excitons, which lower a real edge and so take back much of that error, or reverse it. In our two tests, that gap lay 0.3 and 0.4 eV above the measured edge of absorption.", "Coordinates of k are in the reciprocal axes of the conventional cell.", "The remaining notes are on the crystal's structure and ground state.", "In a crystal of molecules, the gap in r²SCAN+rVV10 was typically 35 to 45% narrower than by G₀W₀ in our tests."], "values": {"refractive_index_at_long_wavelengths": 1.75, "electronic_permittivity": 3.08, "refractive_index_at_589_nm": 1.8, "refractive_index_at_589_nm_by_polarisation": {"along b": 1.57, "perpendicular to the bc plane": 1.86, "along c": 1.95}, "birefringence_at_long_wavelengths": 0.337, "birefringence_at_589_nm": 0.383, "abbe_number": 23, "onset_of_direct_absorption_at_1_per_μm_eV": 4.16, "onset_above_band_gap_eV": 0.26, "onset_of_direct_absorption_at_10_per_μm_eV": 4.48, "direct_absorption_at_589_nm_per_μm": 0, "efficiency_of_an_ideal_solar_cell_0.5_μm_thick_by_direct_absorption_percent": 0.0}, "structure": {"cell": {"a": 13.313, "b": 3.52, "c": 16.585, "beta": 128.51}, "sites": [["C", "4g", 0.0614, 0.1204, 0.1008], ["C", "4g", 0.0698, 0.0429, 0.4636], ["C", "4g", 0.13, 0.0752, 0.064], ["C", "4g", 0.3708, 0.4107, 0.9312], ["C", "4g", 0.4333, 0.4455, 0.3951], ["C", "4g", 0.4366, 0.355, 0.0358], ["H", "4g", 0.0555, 0.2011, 0.8096], ["H", "4g", 0.0723, 0.3728, 0.2131], ["H", "4g", 0.2245, 0.0035, 0.4774], ["H", "4g", 0.2315, 0.1403, 0.1138], ["H", "4g", 0.2704, 0.3319, 0.8768], ["H", "4g", 0.2779, 0.3625, 0.2568], ["H", "4g", 0.4293, 0.0936, 0.1373], ["H", "4g", 0.4422, 0.3198, 0.7513], ["O", "2e", 0, 0.6306, 0.25], ["O", "2f", 0.5, 0.8476, 0.25], ["O", "4g", 0.1268, 0.7684, 0.7014], ["O", "4g", 0.1348, 0.0866, 0.4246], ["O", "4g", 0.3714, 0.214, 0.0684], ["O", "4g", 0.3708, 0.3887, 0.2922]], "relaxed_in": "r²SCAN+rVV10", "starting_structure": "a measured one from the Crystallography Open Database"}, "ground_state": {"method": "r²SCAN+rVV10", "program": "dft", "energy_above_hull_meV_per_atom": 173, "magnetic_order": "none"}, "notes_on_the_results": {"notes": ["Every transition is moved up by 0.88 eV, which makes the least direct gap 4.15 eV, as in HSE06. The band gap in HSE06 is 3.90 eV, and without phonons nothing is absorbed between the two.", "The transition across r²SCAN+rVV10's least direct gap, at the zone-boundary point k = (0.5, 0.5, 0), is weak: its Kane energy 2|p|²/m is 0.53 eV, as a mean over polarisations. The first transition at that point whose mean Kane energy is 1 eV or more lies 0.39 eV higher.", "Some polarisation reaches 1 per μm at 4.15 eV, and at 4.55 eV all of them do, a spread of 0.40 eV. The first polarisation lies at 6° from c and the last along b, 90° apart.", "Up to 11 eV, the mean ε₂, smoothed by 0.1 eV, has peaks of 3.4 at 5.0 eV, 8.2 at 5.8 eV, 3.4 at 6.6 eV and 1.4 at 9.6 eV.", "The remaining notes are on the crystal's structure and ground state.", "Its volume ends 6% smaller than in the measured structure from which it began. The calculation leaves out thermal and zero-point expansion."]}, "run_times": {"this_property": ["HSE06 single point with band energies (76 atoms, 18 k-points, bands at 6 k-points): 67 s on 32 vCPUs (Intel Xeon).", "r²SCAN+rVV10 single point with independent-particle optics (76 atoms, 40 k-points, 20-point k-mesh for the optics, 286 bands, k·p interpolation between the k-points): 33 s on 16 vCPUs (AMD EPYC).", "r²SCAN+rVV10 single point with independent-particle optics (76 atoms, 40 k-points, 1 k-point for the optics, 101 empty bands): 20 s on 16 vCPUs (AMD EPYC).", "Together these used 50 vCPU-minutes."]}}